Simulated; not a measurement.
{"material": "amorphous SiO₂/largely crystalline HfO₂ with an oxide layer of 50% Ca and 50% La, at 3.6×10¹⁴ cations/cm²", "family": "thinner and thicker dipole layers between amorphous silica and largely crystalline hafnia", "design": {"dopant": "Ca", "codopant": "La", "share": 50, "cations": 4}, "added_cations_1e14_per_cm2": {"Ca": 1.81, "La": 1.81}, "method": "Learned potentials made this structure. NEP89 quenched the two films, and PET-MAD relaxed them, and then, with every mass set to 25 u, melted the middle of the stack at 5000 K, held it at 3200 K for 4.5 ps, cooled it to 1400 K in 9 ps and then to 100 K, and relaxed it. r²SCAN at 500 eV (PAW, Γ point, dipole correction) then relaxed it for up to 12 steps, towards 0.12 eV/Å. Atoms tagged 0 stayed where the potentials put them, and those tagged 2 moved as one body. The undoped stacks' and crystalline oxides' values were calculated beforehand in the DFT code, with the same PAW files. A threshold shift is the vacuum step of a blank, which is the same stack with a layer of HfO₂, less this stack's. The blank's layer has as many cations as this one. What HSE06 adds to the blank is taken from a blank with eight. No cell was tested for whether bonds still join the silica to the hafnia.", "check_against_measurements": "At this dose the method failed its check. With La, Al and Y, mean shifts from the blank were 0.165 V off, where predicting no shift gives 0.166, though the three came out in the measured order. From the stack with no layer, which wasn't the check's zero, they were 0.05 V off. The measured values were interpolated or scaled from other doses, and the other elements and quantities are unchecked at this one. No measured shift was compared for Ca. Measured with La alone, in other stacks: −55 mV for each 10¹⁴/cm² (Suarez-Segovia et al., IEEE Electron Device Letters), and −0.35 V from a cap of unknown dose (Sato et al., VLSI Symposium 2008).", "limits": "There is no silicon channel, gate metal or fixed charge, and the layer was put at the interface by hand. The potentials have no explicit long-range electrostatics. PET-MAD's energies favour large dipoles more than r²SCAN's do, so it probably exaggerates differences between layers. The slab's free faces can set its gap. The melt's height is fixed by an assumed volume for each oxide, which the added thickness mostly repeats.", "note": "This is one small glass. Its step scatters from glass to glass by 0.6 to 1.2 V, depending on the layer, so only the mean of many is a prediction. A state's shares are as the DFT code divides it among the atoms, and another division would give other shares.", "zero_of_the_shifts": "The blank only adds HfO₂ to HfO₂, which should shift nothing, yet its vacuum step lies 0.21 ± 0.05 V from that of the stack with no layer, for an unknown cause. So the zero of these shifts is unsure by about that much, and those from the blank were mostly more negative than the measured ones.", "threshold_shift_of_all_cells_V": {"mean": -0.35, "standard_error": 0.078, "cells": 127, "mean_from_the_stack_with_no_layer": -0.136}, "r2SCAN": {"vacuum_step_hafnia_less_silica_eV": -1.391, "slab_gap_eV": 3.639, "highest_filled_state_shares": {"O": 0.93, "Si": 0.0, "Hf": 0.05, "La": 0.01, "Ca": 0.01}, "lowest_empty_state_shares": {"O": 0.42, "Si": 0.0, "Hf": 0.58, "La": 0.0, "Ca": 0.0}, "threshold_shift_V": -0.031, "largest_force_left_eV_per_angstrom": 0.119, "dopants": {"Ca": {"effective_coordination_number": 6.07, "oxygen_bond_angstrom": 2.441, "share_of_its_oxygens_on_Si": 0.46, "share_of_its_oxygens_on_Hf": 0.92}, "La": {"effective_coordination_number": 5.47, "oxygen_bond_angstrom": 2.471, "share_of_its_oxygens_on_Si": 0.2, "share_of_its_oxygens_on_Hf": 1.0}}, "Si_O_Si_bridges": 42, "oxygens_on_one_Si": 12, "O_O_bonds": 0}, "HSE06_on_that_structure": {"vacuum_step_hafnia_less_silica_eV": -1.505, "slab_gap_eV": 4.655}, "structure_from_the_learned_potentials": {"cell_angstrom": [10.5, 10.5, 28.0], "elements": "O Si Si Si O O O Si O O O O O O O Si O O Si Si O O Si O O Si O O Si O Si O Si O Si O O O Si O O O O O Si Si O O O Si O O O O Si O O Si O O O O O Si O Si O Si Si Si O O O O Hf O O O Hf Hf O Hf O Hf Hf O O Hf O O O O Hf O O O O Hf Hf O O O Hf O O Hf O O O O Hf O Hf Hf O O Hf Hf Hf O O O O O O O O O Hf O O Hf Hf Hf Hf O O O O Hf O O O O O La O O O Ca La O Ca", "tags": "000101011001010100111011011100010111100000010000100101010111101011000101121212111112222212121112122222221121222112121211212212111121221211222111111111111", "positions_angstrom": [[7.743, 0.365, 5.683], [9.655, 6.299, 8.302], [7.18, 1.645, 6.559], [9.005, 9.503, 11.019], [1.966, 5.513, 5.886], [2.447, 3.318, 9.781], [10.245, 7.582, 7.517], [1.643, 9.552, 10.352], [0.596, 1.303, 13.645], [6.762, 8.245, 5.489], [7.498, 1.3, 8.137], [8.68, 8.071, 11.746], [8.402, 5.485, 7.652], [4.696, 4.594, 11.466], [0.429, 5.288, 8.224], [9.468, 1.134, 13.342], [3.124, 0.401, 6.91], [3.268, 7.054, 7.648], [2.367, 8.154, 15.498], [5.155, 6.098, 11.216], [4.431, 7.018, 12.376], [9.973, 4.476, 5.932], [3.503, 8.38, 12.472], [4.476, 9.617, 12.162], [5.882, 6.712, 7.476], [8.358, 4.114, 13.1], [6.758, 6.408, 11.237], [7.684, 9.971, 10.118], [1.796, 0.036, 7.78], [5.55, 1.588, 6.359], [4.544, 6.226, 8.234], [10.494, 9.39, 10.308], [3.195, 3.532, 8.326], [9.146, 6.566, 9.795], [1.247, 2.732, 13.073], [8.948, 5.321, 12.127], [2.854, 2.956, 13.2], [1.057, 1.199, 8.674], [6.973, 10.341, 8.685], [4.412, 6.795, 5.35], [4.245, 4.676, 7.852], [9.366, 8.758, 5.498], [4.045, 2.17, 8.435], [4.614, 6.571, 9.783], [7.913, 9.271, 6.078], [8.308, 4.665, 6.254], [7.144, 5.593, 5.451], [2.264, 9.379, 8.825], [4.96, 3.959, 14.869], [2.872, 6.86, 6.07], [5.365, 10.351, 8.327], [2.296, 8.458, 11.373], [7.734, 9.245, 7.727], [2.098, 0.558, 10.852], [6.051, 6.814, 5.865], [0.798, 2.646, 11.468], [7.751, 3.126, 6.228], [8.383, 6.557, 11.214], [8.977, 0.549, 14.755], [2.904, 8.362, 13.979], [3.238, 6.968, 16.228], [1.903, 3.441, 7.314], [8.578, 4.6, 14.639], [0.908, 4.65, 6.791], [0.787, 5.604, 16.689], [5.312, 0.089, 13.172], [0.64, 10.018, 6.809], [0.274, 8.526, 6.318], [4.538, 0.976, 7.477], [1.582, 1.965, 10.157], [1.712, 7.989, 5.68], [9.187, 0.136, 12.132], [8.824, 5.556, 16.998], [2.215, 5.822, 20.829], [8.7, 2.157, 18.894], [10.188, 2.326, 20.622], [6.765, 4.213, 12.979], [2.216, 9.322, 20.832], [2.47, 2.483, 18.099], [2.144, 5.789, 18.223], [4.482, 1.862, 17.886], [7.637, 5.93, 18.566], [2.037, 0.551, 18.92], [3.682, 9.321, 22.229], [6.346, 0.578, 21.127], [7.461, 2.329, 20.83], [4.933, 5.827, 20.645], [6.346, 7.576, 21.128], [0.661, 3.793, 14.213], [4.976, 0.575, 22.602], [0.769, 8.011, 15.462], [7.792, 4.078, 22.646], [8.78, 9.558, 18.891], [3.365, 4.334, 17.495], [7.189, 3.989, 19.042], [7.458, 9.327, 20.832], [5.588, 1.52, 12.468], [3.681, 2.32, 22.229], [8.938, 2.326, 22.21], [10.231, 7.576, 22.577], [7.79, 0.579, 22.645], [10.187, 5.825, 20.622], [3.68, 5.821, 22.227], [4.933, 9.326, 20.646], [1.186, 7.756, 18.819], [4.91, 3.291, 12.951], [2.533, 7.57, 22.646], [9.936, 0.633, 18.588], [2.534, 4.071, 22.645], [4.977, 7.572, 22.603], [1.102, 0.571, 21.11], [3.572, 7.205, 18.81], [9.75, 7.394, 16.596], [1.102, 4.071, 21.108], [4.344, 0.335, 14.439], [2.533, 0.57, 22.65], [4.278, 0.397, 16.411], [8.938, 5.825, 22.21], [9.988, 4.065, 16.094], [0.673, 2.749, 17.002], [10.232, 4.073, 22.578], [5.961, 8.299, 15.858], [10.229, 0.576, 22.578], [4.977, 4.074, 22.604], [4.535, 9.452, 17.887], [4.934, 2.328, 20.646], [6.433, 7.531, 19.003], [6.686, 9.833, 13.584], [2.694, 9.153, 18.68], [9.01, 9.394, 16.901], [2.216, 2.32, 20.832], [5.061, 7.503, 17.487], [1.101, 7.572, 21.108], [8.937, 9.325, 22.21], [7.461, 9.741, 15.407], [7.46, 5.826, 20.831], [8.985, 7.517, 18.583], [7.413, 0.61, 19.039], [7.792, 7.576, 22.644], [6.346, 4.077, 21.128], [10.187, 9.326, 20.622], [2.47, 9.504, 16.489], [2.698, 1.696, 16.213], [6.336, 0.688, 16.219], [6.174, 5.772, 17.071], [6.702, 6.268, 14.71], [8.419, 7.643, 15.142], [8.536, 2.838, 17.055], [8.888, 2.6, 12.912], [0.519, 0.578, 16.134], [5.995, 3.212, 16.946], [1.396, 4.104, 19.081], [2.722, 4.104, 15.308]]}, "structure_after_r2SCAN": {"cell_angstrom": [10.5, 10.5, 28.0], "elements": "O Si Si Si O O O Si O O O O O O O Si O O Si Si O O Si O O Si O O Si O Si O Si O Si O O O Si O O O O O Si Si O O O Si O O O O Si O O Si O O O O O Si O Si O Si Si Si O O O O Hf O O O Hf Hf O Hf O Hf Hf O O Hf O O O O Hf O O O O Hf Hf O O O Hf O O Hf O O O O Hf O Hf Hf O O Hf Hf Hf O O O O O O O O O Hf O O Hf Hf Hf Hf O O O O Hf O O O O O La O O O Ca La O Ca", "tags": "000101011001010100111011011100010111100000010000100101010111101011000101121212111112222212121112122222221121222112121211212212111121221211222111111111111", "positions_angstrom": [[7.743, 0.365, 5.683], [9.655, 6.299, 8.302], [7.18, 1.645, 6.559], [9.002, 9.515, 10.974], [1.966, 5.513, 5.886], [2.449, 3.302, 9.777], [10.245, 7.582, 7.517], [1.594, 9.548, 10.321], [0.558, 1.423, 13.578], [6.762, 8.245, 5.489], [7.498, 1.3, 8.137], [8.677, 8.107, 11.739], [8.402, 5.485, 7.652], [4.577, 4.717, 11.327], [0.429, 5.288, 8.224], [9.452, 1.208, 13.219], [3.124, 0.401, 6.91], [3.268, 7.054, 7.648], [2.245, 8.346, 15.314], [5.124, 6.198, 11.167], [4.416, 7.093, 12.36], [9.973, 4.476, 5.932], [3.472, 8.456, 12.358], [4.437, 9.658, 11.952], [5.882, 6.712, 7.476], [8.252, 4.121, 12.955], [6.727, 6.488, 11.281], [7.662, 9.968, 10.113], [1.796, 0.036, 7.78], [5.55, 1.588, 6.359], [4.544, 6.226, 8.234], [10.459, 9.359, 10.221], [3.195, 3.532, 8.326], [9.106, 6.604, 9.77], [1.167, 2.84, 12.958], [8.913, 5.36, 12.076], [2.758, 3.127, 13.027], [1.057, 1.199, 8.674], [6.973, 10.341, 8.685], [4.412, 6.795, 5.35], [4.245, 4.676, 7.852], [9.366, 8.758, 5.498], [4.045, 2.17, 8.435], [4.645, 6.716, 9.739], [7.913, 9.271, 6.078], [8.308, 4.665, 6.254], [7.144, 5.593, 5.451], [2.264, 9.379, 8.825], [4.904, 4.176, 14.589], [2.872, 6.86, 6.07], [5.365, 10.351, 8.327], [2.237, 8.421, 11.305], [7.734, 9.245, 7.727], [2.028, 0.55, 10.861], [6.051, 6.814, 5.865], [0.7, 2.676, 11.364], [7.751, 3.126, 6.228], [8.363, 6.61, 11.194], [8.902, 0.659, 14.615], [2.878, 8.565, 13.847], [3.089, 7.138, 16.037], [1.903, 3.441, 7.314], [8.348, 4.589, 14.508], [0.908, 4.65, 6.791], [0.708, 5.767, 16.402], [5.234, 0.254, 12.856], [0.64, 10.018, 6.809], [0.274, 8.526, 6.318], [4.538, 0.976, 7.477], [1.553, 1.96, 10.136], [1.712, 7.989, 5.68], [9.266, 0.176, 12.03], [8.769, 5.678, 16.799], [2.179, 6.032, 20.557], [8.654, 2.319, 18.62], [10.152, 2.537, 20.35], [6.693, 4.146, 12.67], [2.18, 9.532, 20.56], [2.39, 2.713, 17.813], [2.083, 6.016, 17.94], [4.386, 2.069, 17.563], [7.558, 6.118, 18.306], [1.96, 0.767, 18.662], [3.646, 9.531, 21.957], [6.31, 0.788, 20.855], [7.425, 2.539, 20.558], [4.897, 6.037, 20.373], [6.31, 7.786, 20.856], [0.55, 3.933, 14.046], [4.94, 0.785, 22.33], [0.65, 8.23, 15.237], [7.756, 4.288, 22.374], [8.669, 9.704, 18.639], [3.276, 4.55, 17.19], [7.124, 4.182, 18.772], [7.422, 9.538, 20.56], [5.445, 1.617, 12.014], [3.645, 2.531, 21.957], [8.902, 2.536, 21.938], [10.195, 7.786, 22.305], [7.754, 0.789, 22.373], [10.151, 6.035, 20.35], [3.644, 6.031, 21.955], [4.897, 9.537, 20.374], [1.143, 7.978, 18.544], [4.814, 3.344, 12.723], [2.497, 7.781, 22.374], [9.838, 0.758, 18.307], [2.498, 4.281, 22.373], [4.941, 7.783, 22.33], [1.066, 0.781, 20.838], [3.536, 7.418, 18.552], [9.635, 7.535, 16.339], [1.066, 4.281, 20.835], [4.284, 0.642, 14.114], [2.497, 0.781, 22.378], [4.147, 0.623, 16.106], [8.902, 6.035, 21.938], [9.9, 4.199, 15.879], [0.485, 2.882, 16.893], [10.196, 4.283, 22.306], [5.8, 8.456, 15.516], [10.193, 0.786, 22.306], [4.941, 4.285, 22.331], [4.468, 9.678, 17.586], [4.898, 2.538, 20.374], [6.411, 7.796, 18.716], [6.634, 10.078, 13.307], [2.653, 9.372, 18.439], [8.825, 9.504, 16.658], [2.18, 2.53, 20.559], [5.008, 7.729, 17.236], [1.065, 7.782, 20.835], [8.901, 9.536, 21.938], [7.318, 9.9, 15.154], [7.424, 6.037, 20.558], [8.948, 7.664, 18.35], [7.332, 0.802, 18.786], [7.756, 7.786, 22.372], [6.31, 4.287, 20.856], [10.151, 9.536, 20.35], [2.377, 9.706, 16.264], [2.54, 1.913, 15.948], [6.22, 0.857, 15.934], [6.095, 5.986, 16.816], [6.532, 6.4, 14.411], [8.289, 7.725, 14.902], [8.406, 2.954, 16.791], [8.854, 2.643, 12.748], [0.397, 0.718, 16.019], [5.965, 3.395, 16.649], [1.357, 4.34, 18.816], [2.664, 4.495, 15.02]]}, "run_times": ["melt and quench of 2 cells with the learned potential PET-MAD, 64 runs (153 atoms): 2,078 to 5,791 s each on 4 vCPUs (AMD EPYC, Intel Xeon).", "r²SCAN relaxation, 127 runs (153 atoms): 92 to 796 s each on 16 vCPUs (AMD EPYC, Intel Xeon).", "HSE06 single point, 4 runs (153 atoms): 467 to 1,190 s each on 16 vCPUs (AMD EPYC, Intel Xeon)."]}